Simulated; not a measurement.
{"step": "O–H → H on another O, sought towards the channel's middle, in a cell of charge +1", "site": "one of the stack's own O atoms", "place": "0.2 Å into the amorphous HfO₂ from interface 1, amorphous InGaZn₄O₇ under amorphous HfO₂", "stack": "amorphous HfO₂ on amorphous InGaZn₄O₇", "series": ["a proton's hop in amorphous HfO₂, towards the channel's middle, in a stack of amorphous HfO₂ on amorphous InGaZn₄O₇, by its depth at interface 1, amorphous InGaZn₄O₇ under amorphous HfO₂"], "model": "The clean cell has 263 atoms and is 11.0 × 11.0 Å in the plane. It repeats 14 Å of amorphous InGaZn₄O₇ and 12 Å of amorphous HfO₂, with no vacuum. The periodic stack has 14 Å of amorphous InGaZn₄O₇ and 12 Å of amorphous HfO₂, with two abrupt interfaces and no hydrogen. Both glasses were melted and quenched together, with walls to keep their cations from mixing, on the learned potential NEP89, and then annealed on the learned potential PET-MAD, while a restraint kept the layers from polarising along the normal. This one was chosen from 10 that r²SCAN relaxed, by their energies, gaps, built-in fields and odd coordinations. r²SCAN aged it by keeping whichever of 560 local disturbances lowered it, and relaxed its atoms and its period at a fixed area. It is one model of many possible local structures.", "method": "Plane-wave PAW DFT in our DFT code, with waves that fade out about a cutoff of 510 eV and end at 561, the one k-point (¼, ¼, ¼) and 0.01 eV of Gaussian smearing. A model of springs sketched routes for this step, with its possible partners and the sides from which they meet. A learned potential followed those, and proposed 3 routes. The meta-GGA r²SCAN took a single point at each one's top, and relaxed the ends of each, with all atoms free in a fixed lattice. It ran a climbing-image nudged elastic band of five inner images on 2 of them, and the one with about the lowest top is given, with a preference for the named bonds and for low ends. The screened hybrid HSE06 then relaxed that route's ends and band again. The values in the double range-separated hybrid HISS are single points on HSE06's structures. A charge's periodic images are removed by this study's own solution of Komsa and Pasquarello's model for layered dielectrics. A band edge is the bulk's in the same functional, lined up by the potential in its layer. Every functional's start, top and end were solved with a search for lower electronic states. This is one step at one site of one model, and another mechanism can be lower. The energies have no vibrations, tunnelling or temperature.", "known_errors": "Against 10 measured activation energies of H₂'s reaction with dangling bonds and of the H's loss, with zero-point terms, HSE06 was 0.35 eV off on average (16% of their size). That missed our marks, but beat predicting no change between like cases. The others' mean misses were: HISS 0.36 eV (17%), r²SCAN 0.39 eV (18%). At the Si and Ge of a channel, its barriers counted from H₂ in the gas were on average 0.33 eV too low (21%), and its energies to free an H atom 0.48 eV too high (18%). Some of the measured barriers count from H₂ dissolved in the oxide, which could move that first error by 0.1 eV (6%) either way. Those are all in Si, SiGe, SiC or SiO₂, and no other material's, passivant's or step's energy was checked. In 162 cases drawn at random, a wider search from another seed found a top over 0.1 eV lower in r²SCAN for 11, by up to 1.05 eV (65% of its barrier). In 124 cases, VASP's r²SCAN barrier on the same structures differed by 0.01 eV on average (0.9%).", "conventions": "The reaction energy is the end's less the start's. Each is this route's own local minimum, with the reactants or the products side by side, and their lowest form can lie well under it. Atoms keep their numbers in the clean stack, but for added ones and the site's own H, which follow those, and z runs across the layers. Each near atom is given in one periodic image, so a bond may cross the cell's edge. An IAO charge is an atom's charge in our DFT code's intrinsic atomic orbitals. This thin cell's gap is wider than the bulk's, so it can hold a carrier on atoms that it would leave in a thick layer.", "bonds_in_HSE06": {"broken": ["Zn24–O230", "Zn31–O84", "O236–H264"], "formed": ["Zn24–O236", "O84–H264"]}, "barrier_eV": {"HSE06": 0.45, "HISS": 0.53, "r²SCAN": 0.39}, "reverse_barrier_eV": {"HSE06": 0.37, "HISS": 0.43, "r²SCAN": 0.34}, "reaction_energy_eV": {"HSE06": 0.08, "HISS": 0.09, "r²SCAN": 0.05}, "agreement_of_the_functionals": {"spread_of_the_barrier": "0.14 eV, or 31% of HSE06's barrier", "all_give_the_reaction_energy_one_sign": true}, "paths": {"HSE06": {"distance_along_it_angstrom": [0.0, 0.48, 0.96, 1.35, 1.71, 2.1, 2.46], "uncorrected_energy_eV": [0.0, 0.07, 0.45, 0.3, 0.18, 0.09, 0.07], "lengths_angstrom": {"Zn24–O230": [2.13, 2.1, 2.15, 2.25, 2.43, 2.62, 2.72], "Zn24–O236": [2.56, 2.47, 2.36, 2.26, 2.11, 2.06, 2.04], "Zn31–O84": [2.1, 2.13, 2.17, 2.21, 2.27, 2.41, 2.46], "O84–H264": [1.91, 1.67, 1.16, 1.0, 0.98, 0.98, 0.98], "O236–H264": [0.98, 1.0, 1.3, 1.71, 1.99, 2.24, 2.31]}}, "r²SCAN": {"distance_along_it_angstrom": [0.0, 0.49, 1.01, 1.39, 1.78, 2.11, 2.46], "uncorrected_energy_eV": [0.0, 0.06, 0.39, 0.25, 0.13, 0.06, 0.04], "lengths_angstrom": {"Zn24–O230": [2.15, 2.1, 2.14, 2.24, 2.39, 2.54, 2.65], "Zn24–O236": [2.47, 2.42, 2.31, 2.21, 2.1, 2.06, 2.04], "Zn31–O84": [2.07, 2.09, 2.12, 2.15, 2.23, 2.36, 2.41], "O84–H264": [1.94, 1.7, 1.17, 1.0, 0.98, 0.98, 0.99], "O236–H264": [0.98, 1.0, 1.3, 1.69, 2.0, 2.21, 2.32]}}}, "hydrogen's_vibrations_in_r²SCAN": {"moving_atoms_with_all_others_held": ["H264"], "harmonic_modes_per_cm": {"start": [701, 956, 3357], "top": ["780i", 1299, 1457], "end": [832, 1088, 3229]}, "zero_point_energy_to_add_eV": {"barrier": {"H": -0.14, "D": -0.099}, "reverse_barrier": {"H": -0.148, "D": -0.105}, "reaction_energy": {"H": 0.008, "D": 0.006}}}, "rates": {"about": "Estimates as (kT/h) exp(−barrier/kT), with any zero-point term above, and with no entropy or tunnelling. They are for atoms that already lie as at that end, so the supply of a reactant isn't in them. A barrier under 0.15 eV has none, nor has a path with no top between its ends, or an end that is held or that lies over a dip. The isotope ratio is from the harmonic partition functions of the modes above. An error of 0.1 eV is a factor of 18 at 125 °C, and of 6 at 400 °C.", "forward at 125 °C": {"log10_per_second": {"HSE06": 9.0, "HISS": 8.0, "r²SCAN": 9.8}, "spread_in_decades": 1.8, "rate_over_that_with_D_for_every_moving_H": 3.7}, "forward at 400 °C": {"log10_per_second": {"HSE06": 10.8, "HISS": 10.2, "r²SCAN": 11.3}, "spread_in_decades": 1.1, "rate_over_that_with_D_for_every_moving_H": 2.4}, "reverse at 125 °C": {"log10_per_second": {"HSE06": 10.1, "HISS": 9.3, "r²SCAN": 10.5}, "spread_in_decades": 1.2, "rate_over_that_with_D_for_every_moving_H": 3.8}, "reverse at 400 °C": {"log10_per_second": {"HSE06": 11.5, "HISS": 11.0, "r²SCAN": 11.7}, "spread_in_decades": 0.7, "rate_over_that_with_D_for_every_moving_H": 2.4}}, "electrons_in_HSE06": {"gap of amorphous InGaZn₄O₇, eV": 2.47, "start": {"iao_charges": {"H264": 0.36, "O84": -1.17, "O236": -0.81}}, "top": {"iao_charges": {"H264": 0.34, "O84": -1.03, "O236": -0.89}}, "end": {"iao_charges": {"H264": 0.36, "O84": -0.94, "O236": -0.94}}}, "ends_in_HSE06": {"start": [{"atom": "H264", "bonds_angstrom": {"O236": 0.977}}, {"atom": "O84", "bonds_angstrom": {"Ga7": 1.897, "Zn35": 1.988, "Zn24": 2.003, "Zn31": 2.103}, "bond_angles_degrees": [85.8, 89.2, 90.3, 119.7, 133.6, 141.4]}, {"atom": "O236", "bonds_angstrom": {"H264": 0.977, "Hf175": 2.125, "Hf145": 2.174}, "bond_angles_degrees": [95.5, 114.4, 139.2]}], "end": [{"atom": "H264", "bonds_angstrom": {"O84": 0.981}}, {"atom": "O84", "bonds_angstrom": {"H264": 0.981, "Ga7": 1.957, "Zn35": 2.077, "Zn24": 2.102}, "bond_angles_degrees": [84.8, 103.4, 104.7, 110.1, 111.7, 132.1]}, {"atom": "O236", "bonds_angstrom": {"Hf175": 2.039, "Zn24": 2.043, "Hf145": 2.071}, "bond_angles_degrees": [109.4, 112.1, 138.0]}]}, "near_atoms_in_HSE06_angstrom": {"start": {"H264": [-0.05, -0.19, 0.55], "O84": [0.06, 0.17, -1.33], "O236": [0.37, -0.13, 1.43], "Zn24": [1.4, 1.33, -0.4], "O201": [-2.22, -0.29, 0.44], "Zn35": [0.33, -1.8, -1.39], "Zn31": [-2.02, -0.14, -1.48], "O78": [-0.9, 2.31, 0.81], "Hf145": [-1.24, 1.01, 2.34], "Ga7": [-0.18, 1.5, -2.66], "O220": [1.58, -2.46, -0.13], "Hf175": [1.66, -1.74, 1.9], "Ga6": [-2.14, -2.12, 0.79], "O68": [3.07, 0.35, -0.97], "O104": [-1.34, -2.79, -0.79], "O101": [-1.99, 1.7, -2.21], "O230": [1.08, 2.7, -2.0], "O131": [-1.06, -2.81, 2.11], "O76": [0.26, -1.81, -3.32], "Zn34": [-2.14, 3.01, -0.57], "O238": [-2.25, -0.59, 3.13], "O243": [3.49, -1.23, 1.35], "O195": [2.26, -1.01, 3.69]}, "top, those over 0.1 Å from the start": {"H264": [0.0, 0.0, 0.0], "O84": [0.0, 0.09, -1.16], "O236": [0.39, -0.09, 1.24], "Zn24": [1.49, 1.34, -0.28], "Zn35": [0.3, -1.9, -1.35], "Zn31": [-2.13, -0.19, -1.47], "Hf145": [-1.18, 0.93, 2.25], "Ga7": [-0.22, 1.49, -2.55]}, "end, those over 0.1 Å from the start": {"H264": [-0.57, 0.36, -0.45], "O84": [0.06, 0.22, -1.19], "O236": [0.56, -0.03, 1.53], "Zn24": [1.48, 1.09, 0.09], "O201": [-2.16, -0.29, 0.31], "Zn35": [0.29, -1.84, -1.3], "Zn31": [-2.33, -0.18, -1.62], "Hf145": [-1.1, 0.93, 2.32], "Ga7": [-0.2, 1.58, -2.57], "O76": [0.27, -1.76, -3.22], "O238": [-2.2, -0.63, 3.05], "O195": [2.38, -1.05, 3.73]}}, "other_routes_in_r²SCAN": ["Its top lies 0.00 eV over the given one's."], "run_times": ["r²SCAN relaxation in our DFT code (263 atoms): 108 s on 16 vCPUs (AMD EPYC).", "r²SCAN single point with a search for lower states in our DFT code, 4 runs (263 to 264 atoms): 173 to 361 s each on 32 vCPUs (AMD EPYC, Intel Xeon).", "sketches of the reaction's routes from a model of springs: 5 s on 2 vCPUs (AMD EPYC).", "searches for saddles and their ends with a learned potential, and not DFT (264 atoms): 22 s on one shared H100.", "r²SCAN single point in our DFT code, 3 runs (264 atoms): 102 to 127 s each on 16 vCPUs (AMD EPYC).", "r²SCAN relaxation of a reaction's end in our DFT code, 6 runs (264 atoms): 207 to 294 s each on 16 vCPUs (AMD EPYC, Intel Xeon).", "r²SCAN elastic band in our DFT code, 2 runs (264 atoms): 786 to 843 s each on 32 vCPUs (AMD EPYC).", "HSE06 relaxation in our DFT code (263 atoms): 42 s on one H200.", "HSE06 single point with a search for lower states in our DFT code (263 atoms): 1,211 s on 32 vCPUs (AMD EPYC).", "HSE06 relaxation of a reaction's end in our DFT code, 2 runs (264 atoms): 26 to 27 s each on one H200.", "HSE06 elastic band in our DFT code (264 atoms): 134 s on one H100.", "HSE06 single point with a search for lower states in our DFT code, 2 runs (264 atoms): 63 to 66 s each on one H100.", "HSE06 single point with a search for lower states in our DFT code (264 atoms): 60 s on one H200.", "HISS single point with a search for lower states in our DFT code, 2 runs (264 atoms): 90 to 100 s each on one H100.", "HISS single point with a search for lower states in our DFT code (263 atoms): 1,617 s on 32 vCPUs (AMD EPYC).", "HISS single point with a search for lower states in our DFT code (264 atoms): 81 s on one H200.", "r²SCAN displacements of hydrogen in our DFT code, 3 runs (264 atoms): 358 to 427 s each on 16 vCPUs (AMD EPYC)."]}